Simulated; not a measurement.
{"formula": "Ba3Tb2P4S16", "space_group": "Pbcn", "property": "a calculation that gave no result", "of": "a lanthanide's 4f levels, the gap with them, and whether a valence holds", "method": {"name": "r²SCAN+U on the 4f shell, starting from the crystal as relaxed in r²SCAN", "program": "our DFT code", "settings": {"U": 5, "valence": 3}, "in_general": "The crystal is recalculated, unmoved, with U on the 4f electrons, their spins usually parallel, without spin–orbit coupling or multiplets. Gaps are mostly too narrow: at U = 5 eV, EuO gets 0.3 eV in its measured cell, against 0.9 measured (Steeneken, arXiv:1203.6771), and less if relaxed without U. Trivalent ions' 4f levels lie too low against anions' states (empty ones by 1.5–2.5 eV in four oxides), widening Ce³⁺'s gaps. Our DFT code or VASP gives the states and their weights on the 4f shell, and our own scripts steer the shell to its valence and read the levels from those weights.", "caveats": ["Our PAW files hold the 4f electrons of Tb in the core, as those of a trivalent ion, so its 4f moments and levels are left out unless a method treats that shell by name."]}, "notes": ["Its times may leave out other runs that it had begun."], "structure": {"cell": {"a": 19.291, "b": 10.359, "c": 12.725}, "sites": [["Ba", "4c", 0, 0.1171, 0.25], ["Ba", "8d", 0.2272, 0.2107, 0.6082], ["Tb", "8d", 0.0735, 0.372, 0.8875], ["P", "8d", 0.1028, 0.4956, 0.1399], ["P", "8d", 0.131, 0.0625, 0.9515], ["S", "8d", 0.017, 0.388, 0.0996], ["S", "8d", 0.0322, 0.1192, 0.9147], ["S", "8d", 0.0688, 0.3204, 0.6691], ["S", "8d", 0.1467, 0.0695, 0.1119], ["S", "8d", 0.1498, 0.1151, 0.3943], ["S", "8d", 0.152, 0.4342, 0.2691], ["S", "8d", 0.1677, 0.4945, 0.5147], ["S", "8d", 0.1918, 0.2076, 0.8865]], "relaxed_in": "r²SCAN", "starting_structure": "a measured one from the Crystallography Open Database"}, "notes_on_the_results": {"notes": ["The calculation needed more memory than a run is given here."]}, "run_times": {"this_calculation": ["Our DFT code, r²SCAN+U ground state, after a search of 4f occupations in PBEsol+U, out of memory (100 atoms, 4 k-points, spin-polarised): 17 min on 32 vCPUs (AMD EPYC)."]}}